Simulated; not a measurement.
{"formula": "La2Ce3AcN6", "space_group": "C2/m", "property": "orbital make-up of the electronic states", "method": {"name": "r²SCAN, with Löwdin's projections of the states", "program": "our DFT code", "known_error": "In our tests on 61 crystals, our DFT code and VASP agreed within 0.05 eV on a centre and 1 point on a share nine times in ten, but another choice of orbitals often changes a share by 10 to 60% of itself, and typically moves a centre by 0.1 eV, or by 0.3 for an early metal's d and 0.7 for a metal's p."}, "notes": ["Our DFT code projects the states on free atoms' orbitals, made orthogonal by Löwdin's method, and our own script averages over energy, so counts and shares are approximate.", "A shell's centre is the mean energy of the middle 80% of its filled states, over all its element's atoms, and its marks are the means around their 10% and 90% points. Its count includes its share of the bonds, so a formally empty shell has one too.", "What a shell has below the lowest energy that is counted, as in the 2s bands of N, O and F, is left out, so its count can be short.", "Energies are from the Fermi level, and states are counted down to −12 eV. A shell may have gaps between its marks, so its centre is a mean and needn't be a level. Weight in a distant band can pull a mark far out, and the centre too.", "Densities of states are of both spins, and are converged to about 5%, except beside narrow peaks and in dips. Those at the Fermi level are averaged over about 0.1 eV, so beside a steep edge they take in its tail.", "The rest of the states lies in shells that aren't named, such as most elements' outer s, or in no orbital, as between the atoms. Most metals' empty p shells aren't projected on, so their neighbours' counts and shares take in part of that weight.", "The d shells of La, Ce and Ac are wide enough to take in part of the neighbours' states, so their weight in the filled states and at the Fermi level can be too high.", "The f shell of La is empty in the free atom, so its count is mixed in from other states, and its weight in the filled states and at the Fermi level depends much on the projection.", "The f shell of Ac is empty in the free atom, so its count is mixed in from other states, and its weight in the filled states and at the Fermi level depends much on the projection.", "These states are calculated without spin–orbit coupling, which would split Ce 4f.", "The remaining notes are on the crystal's structure and ground state.", "r²SCAN leaves the 4f electron of trivalent Ce at the Fermi level, which can make an insulator a metal. A partly filled 4f shell has several states in r²SCAN, and a calculation can end in one that is up to 0.1 eV per atom above the lowest.", "r²SCAN can give a metal moments that are too large, or that the real one lacks, and can choose the wrong order."], "caution": "The crystal's structure or ground state is in some doubt; see the notes after the results.", "structure": {"cell": {"a": 16.097, "b": 3.674, "c": 7.389, "beta": 103.64}, "sites": [["La", "4i", 0.3321, 0, 0.164], ["Ce", "2a", 0, 0, 0], ["Ce", "4i", 0.3314, 0, 0.6677], ["Ac", "2c", 0, 0, 0.5], ["N", "4i", 0.1639, 0, 0.0924], ["N", "4i", 0.1742, 0, 0.5754], ["N", "4i", 0.4961, 0, 0.7703]], "relaxed_in": "r²SCAN", "starting_structure": "a calculated one from the Alexandria database"}, "values": {"filled_shells": {"La 5d": {"electrons_per_atom": 1.5, "centre_eV": -2.43, "lower_mark_eV": -3.6, "upper_mark_eV": -0.4}, "La 4f": {"electrons_per_atom": 0.2, "centre_eV": -2.31, "lower_mark_eV": -3.3, "upper_mark_eV": -1.0}, "Ce 5d": {"electrons_per_atom": 1.6, "centre_eV": -2.7, "lower_mark_eV": -3.7, "upper_mark_eV": -1.0}, "Ce 4f": {"electrons_per_atom": 1.0, "centre_eV": -1.06, "lower_mark_eV": -2.8, "upper_mark_eV": -0.1}, "Ac 6d": {"electrons_per_atom": 1.4, "centre_eV": -2.4, "lower_mark_eV": -3.7, "upper_mark_eV": -0.4}, "Ac 5f": {"electrons_per_atom": 0.3, "centre_eV": -2.54, "lower_mark_eV": -3.7, "upper_mark_eV": -1.2}, "N 2p": {"electrons_per_atom": 3.9, "centre_eV": -2.55, "lower_mark_eV": -3.5, "upper_mark_eV": -1.6}}, "states_at_the_fermi_level_per_eV_per_atom": 0.59, "mean_states_per_eV_per_atom_in_ranges_from_the_fermi_level": {"−1.5 to 0 eV": 0.25, "−0.3 to 0 eV": 0.58, "0 to 0.3 eV": 0.61, "0 to 1.5 eV": 2.05}, "shares_at_the_fermi_level_percent": {"Ce 4f": 71, "La 5d": 11, "Ce 5d": 7, "Ac 6d": 6, "N 2p": 3, "La 4f": 1, "Ac 5f": 1, "the rest": 1}, "states_at_the_fermi_level_per_eV_per_atom_of_its_element": {"La 5d": 0.4, "La 4f": 0.038, "Ce 5d": 0.18, "Ce 4f": 1.67, "Ac 6d": 0.4, "Ac 5f": 0.043, "N 2p": 0.032}}, "ground_state": {"method": "r²SCAN", "program": "our DFT code", "energy_above_hull_meV_per_atom": 12, "magnetic_order": "antiferromagnetic", "kind_of_order_is_decided_in_this_method": false}, "notes_on_the_results": {"notes": ["Within 1.5 eV of the Fermi level the density of states, per eV and atom and averaged over about 0.1 eV, is highest (4.41) at +1.15 eV. It stays above half of that from +0.73 to +1.38 eV. Within 1.5 eV of the Fermi level it is lowest (0.029) at −0.95 eV.", "The remaining notes are on the crystal's structure and ground state.", "The magnetic order is undecided, since the lowest states are too close to rank with confidence."]}, "run_times": {"this_property": ["Our DFT code, r²SCAN single point with density of states (24 atoms, 10×10×10 k-mesh, 18×18×18 k-mesh for the density of states, spin-polarised): 13 min on 32 vCPUs (Intel Xeon)."]}}